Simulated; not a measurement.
{"formula": "YbCo2", "space_group": "Fd-3m", "property": "band gap", "method": {"name": "HSE06, without phonons or spin–orbit coupling", "program": "dft", "known_error": "In our tests HSE06 closed several narrow gaps, of up to 0.3 eV, and an optical one of 0.75 eV. A zero can also be false where the real crystal has a lower symmetry."}, "notes": ["The remaining notes are on the crystal's structure and ground state.", "r²SCAN binds trivalent Yb too weakly, by about 0.6 eV for each Yb atom beyond its usual error, and divalent YbCl₂ by 0.4, in our tests against measurement. It also puts Yb's filled 4f levels too high, which narrows the gap of a compound of divalent Yb or closes it.", "r²SCAN can give a metal moments that are too large, or that the real one lacks, and can choose the wrong order."], "caution": "The crystal's structure or ground state is in some doubt; see the notes after the results.", "values": {"band_gap_eV": 0.0}, "structure": {"origin_choice": 2, "cell": {"a": 7.106}, "sites": [["Yb", "8a", 0.125, 0.125, 0.125], ["Co", "16d", 0.5, 0.5, 0.5]], "relaxed_in": "r²SCAN", "starting_structure": "a measured one from the Crystallography Open Database"}, "ground_state": {"method": "r²SCAN", "program": "dft", "energy_above_hull_meV_per_atom": 0, "band_gap_eV": 0.0, "band_gap_with_spin_orbit_eV": 0.0, "magnetic_order": "ferromagnetic"}, "notes_on_the_results": {"notes": ["Neither spin has a gap at the Fermi level in HSE06.", "The remaining notes are on the crystal's structure and ground state.", "Spin–orbit coupling takes the ground state's density of states at the Fermi level from 1.10 to 1.49 per eV per atom. So large a change may come from a sharp peak, and is then unreliable."]}, "run_times": {"this_property": ["HSE06 single point with band energies (6 atoms, 6×6×6 k-mesh, bands at 6 k-points, spin-polarised): 3.0 min on 16 vCPUs (AMD EPYC).", "HSE06 single point, with its SCF unconverged, 2 runs (6 atoms, 6×6×6 k-mesh, spin-polarised): 28 to 51 s each on 16 vCPUs (AMD EPYC).", "Together these used 70 vCPU-minutes."]}}